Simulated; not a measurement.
{"material": "amorphous SiO₂/largely crystalline HfO₂ with an oxide layer of 75% Zr and 25% Pm", "family": "dipole layers between amorphous silica and largely crystalline hafnia", "design": {"dopant": "Zr", "codopant": "Pm", "share": 25}, "added_cations_1e14_per_cm2": {"Pm": 1.81, "Zr": 5.44}, "method": "Learned potentials made this structure. NEP89 quenched the two films, and PET-MAD relaxed them, and then, with every mass set to 25 u, melted the middle of the stack at 5000 K, held it at 3200 K for 4.5 ps, cooled it to 1400 K in 9 ps and then to 100 K, and relaxed it. r²SCAN in our DFT code at 500 eV (PAW, Γ point, dipole correction) then relaxed it for up to 12 steps, towards 0.12 eV/Å. Atoms tagged 0 stayed where the potentials put them, and those tagged 2 moved as one body. The undoped stacks' and crystalline oxides' values were calculated beforehand in our DFT code, with the same PAW files. A threshold shift is the vacuum step of a blank, which is the same stack with a layer of HfO₂, less this stack's. The learned potential is poor for open 4f shells, so it melted La in place of Pm, and only the DFT relaxation tells the two apart. There Pm is trivalent, with its 4f electrons held in the core, so their levels are left out of the gap.", "check_against_measurements": "This method missed its check: for six elements, differences between mean shifts were 0.32 V off, where 0.25 was allowed and predicting no change gives 0.44. That supports a large change's direction, and not its size. The other quantities are unchecked. No measured shift was compared for Pm. No measured shift was compared for Zr.", "limits": "There is no silicon channel, gate metal or fixed charge, and the layer was put at the interface by hand. The potentials have no explicit long-range electrostatics. PET-MAD's energies favour large dipoles more than r²SCAN's do, so it probably exaggerates differences between layers. The slab's free faces can set its gap. The melt's height is fixed by an assumed volume for each oxide, which the added thickness mostly repeats.", "note": "This is one small glass. Its step scatters from glass to glass by 0.6 to 1.2 V, depending on the layer, so only the mean of many is a prediction. A state's shares are as our DFT code divides it among the atoms, and another division would give other shares.", "caution": "Some of these results are doubtful; see the notes after them.", "zero_of_the_shifts": "The blank only adds HfO₂ to HfO₂, which should shift nothing, yet its vacuum step lies 0.26 ± 0.05 V from that of the stack with no layer, for an unknown cause. So the zero of these shifts is unsure by about that much, and those from the blank were mostly more negative than the measured ones. This layer's mean shift is negative from the blank and positive from the stack with no layer, so the calculation doesn't show which way it moves a threshold.", "threshold_shift_of_all_cells_V": {"mean": -0.224, "standard_error": 0.069, "cells": 126, "mean_from_the_stack_with_no_layer": 0.037}, "r2SCAN": {"vacuum_step_hafnia_less_silica_eV": -0.709, "slab_gap_eV": 4.267, "highest_filled_state_shares": {"Si": 0.0, "O": 0.95, "Hf": 0.05, "Zr": 0.0, "Pm": 0.0}, "lowest_empty_state_shares": {"Si": 0.02, "O": 0.36, "Hf": 0.11, "Zr": 0.5, "Pm": 0.01}, "threshold_shift_V": -1.312, "largest_force_left_eV_per_angstrom": 0.112, "dopants": {"Pm": {"effective_coordination_number": 5.26, "oxygen_bond_angstrom": 2.401, "share_of_its_oxygens_on_Si": 0.45, "share_of_its_oxygens_on_Hf": 0.45}, "Zr": {"effective_coordination_number": 5.03, "oxygen_bond_angstrom": 2.057, "share_of_its_oxygens_on_Si": 0.27, "share_of_its_oxygens_on_Hf": 0.55}}, "Si_O_Si_bridges": 44, "oxygens_on_one_Si": 8, "O_O_bonds": 0}, "structure_from_the_learned_potentials": {"cell_angstrom": [10.5, 10.5, 29.0], "elements": "Si O O Si O O Si O O O O O O O O O O O Si Si O Si O O O O Si Si O O Si O O Si Si O Si O Si Si O O O O Si Si O O O O O O O Si Si O O O Si Si Si O O Si O O O Si O O O Si O Hf Hf O Hf O O O Hf O O Hf O O O O O O Hf Hf Hf O O O O Hf O Hf Hf O O Hf Hf O O Hf O Hf Hf O Hf O Hf O Hf O O O O O Hf O O Hf O O O Hf O O O O O O O O O O O Hf O Hf O O O Zr O O O Pm O O O O Zr O Zr Zr Zr O Zr Pm O O O", "tags": "11011001011100100110111101100100010001010000011110010010001101101000101011122212211221222112121122221112122112222112111122112212112121122122111211111111111111111111111", "positions_angstrom": [[5.215, 8.476, 10.753], [3.313, 6.41, 10.024], [6.627, 9.704, 5.486], [9.935, 0.91, 11.04], [6.93, 4.858, 12.854], [6.718, 4.893, 7.68], [4.509, 2.993, 8.393], [5.912, 2.858, 9.169], [7.6, 8.615, 7.778], [2.939, 0.678, 12.433], [4.643, 4.472, 11.47], [6.891, 9.325, 10.653], [5.556, 5.339, 5.343], [1.045, 4.351, 6.004], [4.312, 9.694, 9.914], [8.348, 3.036, 8.343], [1.243, 9.675, 5.617], [7.12, 4.755, 10.306], [9.572, 6.344, 10.517], [0.204, 8.68, 6.393], [5.77, 6.878, 11.548], [7.117, 0.118, 11.849], [4.676, 8.89, 12.246], [0.16, 7.54, 10.328], [4.457, 6.346, 7.462], [8.394, 1.022, 11.47], [3.149, 5.203, 11.144], [7.862, 9.688, 6.563], [9.864, 2.401, 6.306], [10.122, 4.972, 9.802], [4.021, 10.445, 8.503], [7.293, 3.114, 5.895], [2.915, 6.08, 5.37], [0.623, 3.669, 9.869], [3.371, 5.82, 8.525], [4.822, 3.277, 6.814], [7.117, 3.914, 8.924], [9.897, 10.231, 9.903], [1.555, 5.878, 6.259], [6.116, 5.324, 11.497], [3.652, 4.265, 8.943], [3.831, 10.454, 5.382], [1.917, 5.953, 7.84], [3.85, 1.557, 8.592], [6.113, 4.17, 6.341], [1.826, 10.087, 12.097], [5.708, 7.732, 9.323], [8.46, 5.765, 14.674], [5.864, 1.085, 11.948], [1.891, 1.73, 6.235], [5.171, 9.845, 7.521], [1.934, 4.142, 10.778], [8.015, 0.734, 7.051], [0.844, 2.901, 6.74], [8.567, 4.974, 13.236], [9.223, 9.119, 5.885], [2.683, 10.059, 7.667], [0.941, 3.118, 8.353], [0.45, 9.004, 9.645], [7.241, 8.175, 9.28], [2.395, 0.167, 6.18], [9.222, 5.916, 12.05], [7.348, 9.865, 13.277], [8.362, 2.306, 6.872], [1.747, 9.453, 10.564], [4.749, 7.971, 5.463], [0.517, 7.113, 6.002], [4.431, 6.442, 5.848], [8.299, 7.082, 9.786], [0.293, 8.938, 8.0], [10.462, 2.376, 10.59], [5.069, 9.499, 5.922], [1.467, 2.8, 14.92], [9.082, 0.629, 18.25], [3.492, 0.696, 17.726], [3.624, 9.222, 21.838], [4.742, 7.474, 22.127], [6.107, 0.471, 23.599], [4.75, 7.408, 20.044], [3.623, 5.727, 21.838], [4.74, 0.473, 22.124], [2.057, 7.777, 18.956], [10.46, 4.365, 16.436], [7.405, 9.216, 23.227], [3.624, 2.225, 21.836], [10.075, 0.469, 15.016], [8.875, 5.72, 21.838], [6.151, 2.217, 21.64], [8.55, 0.467, 23.649], [2.382, 0.266, 19.242], [3.28, 7.412, 17.347], [2.157, 9.221, 23.231], [0.835, 5.922, 19.4], [3.3, 3.974, 23.65], [2.956, 2.578, 17.373], [8.029, 3.13, 16.133], [8.549, 3.965, 23.648], [4.739, 3.975, 22.124], [8.554, 7.468, 23.655], [7.402, 2.216, 23.225], [8.783, 7.953, 18.514], [0.359, 0.34, 12.243], [7.816, 0.292, 16.369], [2.154, 2.223, 23.226], [5.89, 5.779, 19.355], [0.858, 3.973, 23.6], [8.876, 9.216, 21.838], [5.8, 9.064, 19.464], [2.15, 5.45, 17.971], [9.994, 7.468, 22.13], [9.99, 3.968, 22.125], [0.905, 9.212, 21.647], [7.405, 5.717, 23.227], [3.342, 5.351, 15.458], [1.033, 9.439, 19.572], [3.306, 7.475, 23.657], [6.085, 2.228, 19.54], [10.193, 7.598, 20.024], [7.973, 2.272, 18.966], [7.257, 4.873, 18.114], [6.153, 9.214, 21.643], [6.112, 7.468, 23.601], [6.449, 1.853, 15.968], [5.135, 3.934, 19.927], [6.108, 3.971, 23.599], [2.154, 5.723, 23.23], [5.131, 0.481, 19.965], [0.901, 2.217, 21.642], [10.167, 4.257, 19.71], [2.119, 4.02, 16.393], [6.152, 5.718, 21.642], [7.171, 7.345, 19.47], [0.902, 5.717, 21.645], [10.082, 2.094, 17.373], [10.238, 9.412, 17.883], [3.3, 0.474, 23.649], [8.874, 2.216, 21.835], [4.459, 9.134, 17.911], [0.863, 7.468, 23.606], [0.859, 0.473, 23.6], [10.039, 0.344, 19.999], [9.088, 3.895, 17.987], [7.614, 9.726, 18.815], [9.99, 0.467, 22.125], [1.865, 8.985, 13.378], [5.46, 1.672, 17.671], [2.444, 10.373, 16.296], [8.19, 9.246, 15.089], [0.745, 5.81, 14.388], [6.512, 8.057, 14.903], [9.918, 8.329, 14.708], [4.368, 2.239, 13.102], [9.253, 3.546, 13.53], [9.856, 6.185, 17.963], [1.473, 7.652, 16.124], [4.934, 6.242, 17.618], [10.056, 6.505, 15.818], [3.859, 7.974, 15.265], [10.034, 2.547, 15.174], [2.434, 6.727, 14.239], [5.086, 9.166, 14.16], [5.255, 0.577, 14.837], [1.02, 9.601, 15.181], [6.223, 5.474, 15.704], [8.354, 7.722, 16.603], [5.496, 3.331, 15.008], [2.837, 5.97, 12.492]]}, "structure_after_r2SCAN": {"cell_angstrom": [10.5, 10.5, 29.0], "elements": "Si O O Si O O Si O O O O O O O O O O O Si Si O Si O O O O Si Si O O Si O O Si Si O Si O Si Si O O O O Si Si O O O O O O O Si Si O O O Si Si Si O O Si O O O Si O O O Si O Hf Hf O Hf O O O Hf O O Hf O O O O O O Hf Hf Hf O O O O Hf O Hf Hf O O Hf Hf O O Hf O Hf Hf O Hf O Hf O Hf O O O O O Hf O O Hf O O O Hf O O O O O O O O O O O Hf O Hf O O O Zr O O O Pm O O O O Zr O Zr Zr Zr O Zr Pm O O O", "tags": "11011001011100100110111101100100010001010000011110010010001101101000101011122212211221222112121122221112122112222112111122112212112121122122111211111111111111111111111", "positions_angstrom": [[5.087, 8.429, 10.694], [3.257, 6.437, 10.01], [6.627, 9.704, 5.486], [9.762, 0.996, 10.937], [6.741, 4.932, 12.795], [6.718, 4.893, 7.68], [4.509, 2.993, 8.393], [5.92, 2.848, 9.146], [7.6, 8.615, 7.778], [2.78, 0.745, 12.43], [4.522, 4.491, 11.424], [6.768, 9.354, 10.573], [5.556, 5.339, 5.343], [1.045, 4.351, 6.004], [4.215, 9.658, 9.88], [8.348, 3.036, 8.343], [1.243, 9.675, 5.617], [7.039, 4.78, 10.284], [9.479, 6.418, 10.464], [0.204, 8.68, 6.393], [5.647, 6.9, 11.447], [6.897, 0.239, 11.654], [4.432, 8.825, 12.147], [0.062, 7.627, 10.338], [4.457, 6.346, 7.462], [8.207, 1.111, 11.302], [3.035, 5.245, 11.13], [7.862, 9.688, 6.563], [9.864, 2.401, 6.306], [10.061, 5.052, 9.752], [4.021, 10.445, 8.503], [7.293, 3.114, 5.895], [2.915, 6.08, 5.37], [0.534, 3.724, 9.827], [3.371, 5.82, 8.525], [4.822, 3.277, 6.814], [7.117, 3.914, 8.924], [9.778, 10.298, 9.816], [1.555, 5.878, 6.259], [5.984, 5.35, 11.423], [3.652, 4.265, 8.943], [3.831, 10.454, 5.382], [1.917, 5.953, 7.84], [3.85, 1.557, 8.592], [6.113, 4.17, 6.341], [1.652, 10.203, 12.022], [5.626, 7.733, 9.248], [8.172, 5.983, 14.528], [5.64, 1.202, 11.641], [1.891, 1.73, 6.235], [5.171, 9.845, 7.521], [1.845, 4.176, 10.736], [8.015, 0.734, 7.051], [0.844, 2.901, 6.74], [8.359, 5.134, 13.145], [9.223, 9.119, 5.885], [2.683, 10.059, 7.667], [0.941, 3.118, 8.353], [0.35, 9.074, 9.623], [7.145, 8.207, 9.255], [2.395, 0.167, 6.18], [9.045, 6.042, 11.971], [7.041, 10.046, 13.105], [8.362, 2.306, 6.872], [1.639, 9.58, 10.498], [4.749, 7.971, 5.463], [0.517, 7.113, 6.002], [4.431, 6.442, 5.848], [8.208, 7.107, 9.722], [0.293, 8.938, 8.0], [10.308, 2.462, 10.525], [5.069, 9.499, 5.922], [1.201, 3.1, 14.772], [8.643, 0.94, 17.974], [3.12, 1.004, 17.538], [3.154, 9.576, 21.533], [4.271, 7.827, 21.821], [5.636, 0.824, 23.294], [4.304, 7.736, 19.718], [3.152, 6.081, 21.533], [4.269, 0.826, 21.819], [1.621, 8.102, 18.69], [10.166, 4.658, 16.259], [6.934, 9.57, 22.922], [3.154, 2.578, 21.531], [9.758, 0.736, 14.855], [8.404, 6.073, 21.533], [5.68, 2.57, 21.335], [8.079, 0.82, 23.344], [1.946, 0.588, 19.003], [2.929, 7.655, 17.12], [1.686, 9.574, 22.926], [0.437, 6.269, 19.162], [2.83, 4.328, 23.345], [2.609, 2.904, 17.249], [7.627, 3.5, 15.905], [8.078, 4.318, 23.343], [4.268, 4.329, 21.819], [8.083, 7.822, 23.35], [6.931, 2.569, 22.92], [8.358, 8.26, 18.257], [0.188, 0.458, 12.152], [7.446, 0.602, 16.107], [1.683, 2.576, 22.921], [5.49, 6.118, 19.075], [0.387, 4.327, 23.295], [8.405, 9.57, 21.532], [5.382, 9.401, 19.185], [1.827, 5.755, 17.833], [9.523, 7.822, 21.825], [9.519, 4.321, 21.82], [0.434, 9.565, 21.342], [6.934, 6.071, 22.922], [2.981, 5.763, 15.405], [0.6, 9.76, 19.278], [2.835, 7.829, 23.352], [5.656, 2.585, 19.245], [9.754, 7.945, 19.743], [7.55, 2.597, 18.704], [6.88, 5.207, 17.847], [5.682, 9.568, 21.338], [5.642, 7.822, 23.295], [6.106, 2.165, 15.714], [4.704, 4.284, 19.621], [5.637, 4.325, 23.293], [1.683, 6.077, 22.925], [4.671, 0.834, 19.64], [0.43, 2.57, 21.337], [9.733, 4.592, 19.48], [1.806, 4.342, 16.255], [5.681, 6.072, 21.337], [6.758, 7.684, 19.236], [0.431, 6.07, 21.339], [9.682, 2.41, 17.155], [9.815, 9.726, 17.578], [2.829, 0.828, 23.344], [8.403, 2.569, 21.529], [4.055, 9.463, 17.642], [0.392, 7.821, 23.3], [0.388, 0.826, 23.295], [9.589, 0.657, 19.705], [8.709, 4.21, 17.754], [7.185, 10.034, 18.512], [9.519, 0.821, 21.82], [1.578, 9.077, 13.242], [5.082, 1.996, 17.379], [2.058, 10.755, 16.074], [7.824, 9.481, 14.911], [0.412, 6.11, 14.154], [6.116, 8.284, 14.752], [9.553, 8.605, 14.488], [4.23, 2.35, 12.883], [9.044, 3.71, 13.372], [9.479, 6.494, 17.728], [1.09, 7.932, 15.939], [4.651, 6.574, 17.311], [9.745, 6.803, 15.62], [3.441, 8.338, 15.116], [9.797, 2.792, 15.024], [2.109, 7.003, 14.04], [4.719, 9.406, 14.0], [4.992, 0.876, 14.54], [0.675, 9.858, 15.022], [6.0, 5.652, 15.548], [7.976, 7.95, 16.362], [5.103, 3.614, 14.755], [2.717, 5.989, 12.475]]}, "notes_on_the_results": {"known_limit": "Where our DFT code holds a lanthanide's 4f shell in the core, it uses pslibrary's PAW files with an added f projector. That projector was set by agreement with VASP, so a repeat in VASP isn't wholly independent. "}, "run_times": ["melt and quench of 2 cells with the learned potential PET-MAD, 64 runs (167 atoms): 2,367 to 5,759 s each on 4 vCPUs (AMD EPYC, Intel Xeon).", "r²SCAN relaxation in our DFT code, 127 runs (167 atoms): 127 to 958 s each on 16 vCPUs (AMD EPYC, Intel Xeon).", "HSE06 single point in our DFT code, 4 runs (167 atoms): 510 to 1,216 s each on 16 vCPUs (AMD EPYC, Intel Xeon)."]}